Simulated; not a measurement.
{"formula": "TiPtCu2Zn", "space_group": "P2_1/m", "property": "optical response and colour of a metal", "method": {"name": "r²SCAN", "program": "dft", "known_error": "In our tests on 21 metals, its reflectance near 633 nm missed the measured one by 4 percentage points in the median, but by 19 to 28 in copper, TiN and AuAl₂, and in an earlier test by 38 in VN."}, "notes": ["The spectrum is that of independent particles, without local fields or spin–orbit coupling. The free electrons' damping isn't calculated, but taken as 0.1 eV. The transitions between bands are smeared by 0.1 eV, and their lifetimes, which would smooth peaks and dips, are left out.", "A reflectance is a flat surface's at normal incidence, and the colour is that of its mirror reflection in daylight. They and ε are means over polarisations. The film is free-standing and has that mean ε, and the sunlight is AM1.5G. The sphere is far smaller than the wavelength, and a value for a range is a mean over photon energy. The dip is the lowest clear local minimum from 390 to 750 nm, and its place is only rough.", "r²SCAN puts the filled d bands of Cu too high, so any transitions from them begin too low, in a true metal by some tenths of an eV.", "The lowest plasmon is taken as the first energy at which ε₁ rises through zero with an ε₂ under 2, or under 5 if that zero is sharp. The strongest peak of energy loss can lie far higher. Over 8 eV ε₁ often grazes zero, so the plasmon can be many eV wide, and another zero could have counted. Its energy hasn't been tested against measurement."], "values": {"unscreened_plasma_energy_of_free_electrons_eV": 3.25, "least_unscreened_plasma_energy_over_polarisations_eV": 2.34, "polarisation_of_plasmon_and_onset": "in the direction in which the crystal conducts best", "lowest_plasmon_eV": 13.69, "interband_onset_eV": null, "reflectance_percent": {"450 nm": 50, "550 nm": 53, "633 nm": 58, "650 nm": 58}, "permittivity_at_633_nm": {"ε1": 0.22, "ε2": 25}, "dip_in_reflectance": {"wavelength_nm": 480, "reflectance_percent": 50}, "interband_ε2": {"0.5 eV": 44, "0.75 eV": 33, "1 eV": 38, "1.25 eV": 33, "1.5 eV": 29, "2 eV": 24, "3 eV": 18, "5 eV": 7.2}, "colour_CIELAB": {"L*": 78, "a*": 2, "b*": 3, "C*": 4}, "sunlight_absorbed_by_an_opaque_piece_percent": 43, "daylight_through_a_10_nm_film_percent": 21, "width_of_hyperbolic_range_eV": 0.0, "absorption_of_a_small_sphere_in_water_um2_per_um3": {"400 to 700 nm": 12, "700 to 1350 nm": 4.0}, "mean_interband_ε2_from_800_to_2500_nm": 35}, "structure": {"cell": {"a": 4.663, "b": 4.407, "c": 6.989, "beta": 109.28}, "sites": [["Ti", "2e", 0.2376, 0.25, 0.2087], ["Pt", "2e", 0.0689, 0.25, 0.8025], ["Cu", "2e", 0.4583, 0.25, 0.6005], ["Cu", "2e", 0.8381, 0.25, 0.4059], ["Zn", "2e", 0.6524, 0.25, 0.9983]], "relaxed_in": "r²SCAN", "starting_structure": "a calculated one from the Alexandria database"}, "ground_state": {"method": "r²SCAN", "program": "dft", "energy_above_hull_meV_per_atom": 84, "magnetic_order": "none"}, "notes_on_the_results": {"notes": ["The free electrons' plasma energy is 3.25 eV (3.7 along b, 3.5 along a and 2.3 perpendicular to the ab plane). The plasmon is given for light polarised in the direction in which the crystal conducts best. That polarisation's ε₁ first rises through zero at 0.77 eV, but with an ε₂ of 25 that is too damped to count as a plasmon. The lowest zero that is sharp, or has little loss, is the plasmon at 13.69 eV.", "For light polarised in the direction in which the crystal conducts best, the ε₂ of the transitions between bands is already over 1 at 0.3 eV, the lowest energy that is looked at, so no onset is given. A clear window, in which it stays under 1 just above the plasmon, is looked for only where the plasmon lies under 5 eV.", "At 633 nm, by axis, ε is −4.2 + 27i at 11° from a, −1.6 + 25i at 30° from c and 6.5 + 24i along b. Depending on the polarisation, the reflectance runs from 53 to 61%, a contrast of 8 points.", "The absorption of a small sphere of it in water has no strong, clear peak between 0.5 and 5 eV, but rises to 74 μm² per μm³ by 5 eV. The sphere's plasmon needs ε₁ near −3.5 and a small ε₂.", "From 1.46 eV to 3.38 eV, ε₁ is negative for one polarisation and positive for another, and that is the widest of several such stretches. But to count as hyperbolic it has to be larger in size than ε₂ in both, and no such range is 0.05 eV wide. Within that stretch it comes nearest at 2.08 eV, where ε is −4.7 + 23i at 12° from a and 4.7 + 23i along b."]}, "run_times": {"this_property": ["r²SCAN single point with independent-particle optics (10 atoms, 420 k-points, 210-point k-mesh for the optics, 145 bands, k·p interpolation between the k-points): 3.1 min on 4 vCPUs (Intel Xeon)."]}}